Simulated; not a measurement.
{"formula": "(H3O)AsF6", "space_group": "P-1", "property": "band gap under pressure", "method": {"name": "r²SCAN+rVV10, from cells of slightly less and more volume with the shape and atoms relaxed, at 0 K", "program": "dft", "known_error": "In our tests of r²SCAN on nine mostly stiff crystals without moments, the gap's dE/d ln V was on average 1.0 eV from the measured one and its dE/dP 7 meV per GPa, though a soft crystal's error per GPa can be many times that."}, "notes": ["Its molecules, chains or layers are only weakly bound to one another, so the modulus, and any slope per GPa, is rough.", "The remaining notes are on the crystal's structure and ground state.", "In a crystal of molecules, the gap in r²SCAN+rVV10 was typically 35 to 45% narrower than by G₀W₀ in our tests."], "caution": "Some of these results are doubtful; see the notes after them.", "values": {"gap_slope_with_pressure_meV_per_GPa": 44.9, "gap_slope_with_log_volume_eV": -0.83, "least_direct_gap_slope_with_log_volume_eV": -1.07, "hydrostatic_bulk_modulus_GPa": 18.4}, "structure": {"cell": {"a": 4.703, "b": 6.322, "c": 7.305, "alpha": 88.12, "beta": 86.61, "gamma": 78.57}, "sites": [["H", "2i", 0.0688, 0.1345, 0.1751], ["H", "2i", 0.1206, 0.3673, 0.2396], ["H", "2i", 0.0823, 0.7657, 0.6303], ["As", "2i", 0.4786, 0.7608, 0.2575], ["O", "2i", 0.0179, 0.7322, 0.7578], ["F", "2i", 0.2446, 0.8984, 0.0941], ["F", "2i", 0.1823, 0.8217, 0.4191], ["F", "2i", 0.3051, 0.3704, 0.5746], ["F", "2i", 0.2439, 0.2997, 0.9075], ["F", "2i", 0.365, 0.5221, 0.2103], ["F", "2i", 0.4253, 0.9967, 0.6988]], "relaxed_in": "r²SCAN+rVV10", "starting_structure": "a calculated one from the Materials Project"}, "ground_state": {"method": "r²SCAN+rVV10", "program": "dft", "energy_above_hull_meV_per_atom": 0, "band_gap_eV": 6.29, "magnetic_order": "none"}, "notes_on_the_results": {"notes": ["With 2% less and more volume (steps of 0.02 in ln V), and the shape and atoms relaxed, the pressure changes by +0.40 and −0.34 GPa, which is a bulk modulus of 18.4 GPa. Each 1% of volume changes a by 0.25%, b by 0.33% and c by 0.42%, and the angles too.", "The r²SCAN+rVV10 gap changes by +19 meV when squeezed and by −15 meV when stretched, so dE/d ln V is −0.83 eV and dE/dP is 44.9 meV per GPa.", "The least direct gap changes by +24 meV when squeezed and by −19 meV when stretched, so its dE/d ln V is −1.07 eV and its dE/dP is 58.2 meV per GPa.", "A slope of under 1 eV in the volume is within the method's error, so even its sign is unsure.", "The remaining notes are on the crystal's structure and ground state.", "The crystal's relaxation moved far from the starting structure."]}, "run_times": {"this_property": ["r²SCAN+rVV10 relaxation in a fixed cell, 11 runs (22 atoms, 192 k-points): from 13 s (1 step) to 70 s (4 steps) on 16 vCPUs, summing to 5.0 min.", "r²SCAN+rVV10 single point with band energies, 3 runs (22 atoms, 48 k-points): from 8 s to 11 s (both of those: bands at 95 k-points) on 16 vCPUs, summing to 30 s.", "Together these used 89 vCPU-minutes."]}}